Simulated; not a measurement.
{"formula": "Mn2Ge2O7", "space_group": "C2/m", "property": "relaxed structure and formation energy", "method": {"name": "r²SCAN+U (U = 1.7 eV on Mn)", "program": "dft", "known_error": "On oxides and halides with a U in our tests, it missed measured formation enthalpies by 0.03 eV per atom and volumes by 1% on average. Its competing phases and elements may have used any of our builds. Put on one zero, their energies agreed within 0.13 meV per atom in nine of ten, but about one magnetic run in fifty ended in another state."}, "notes": ["A learned potential took the relaxation's first steps, and DFT finished it. No distortion of lower symmetry was looked for, except any that an order of spins or orbitals brings, so the crystal may be unstable against one.", "The hull is built from a list of measured and predicted phases of these elements, in the same method. Most of those were relaxed by a learned potential and then loosely by DFT, which in a few left the potential's cell as it was.", "The energies of the metals with a U, and of O₂, F₂ and Cl₂, each have a shift that is fitted to measured formation enthalpies.", "A label such as O1 counts that element's sites, in the structure's order.", "The formation energy is relative to Mn's fitted energy, diamond Ge and O₂'s fitted energy.", "Our list of phases has no other structure of this formula, so none was compared.", "Its gap is called direct or indirect in the zone of the magnetic cell, which is twice as large as the crystal's primitive cell and folds its bands.", "In our tests on oxides, the gap in r²SCAN with a U missed measured ones by 0.5 eV on average, and was about as often too wide as too narrow.", "r²SCAN+U can choose the wrong magnetic order, or give one to a crystal that really has none."], "caution": "Some of these results are doubtful; see the notes after them.", "structure": {"cell": {"a": 6.067, "b": 8.733, "c": 4.898, "beta": 97.07}, "sites": [["Mn", "4g", 0, 0.3116, 0], ["Ge", "4i", 0.2601, 0, 0.3957], ["O", "2c", 0, 0, 0.5], ["O", "4i", 0.4223, 0, 0.7294], ["O", "8j", 0.2479, 0.1747, 0.2051]], "relaxed_in": "r²SCAN+U (U = 1.7 eV on Mn)", "before_relaxation": {"source": "a calculated one from the Open Quantum Materials Database", "space_group": "C2/m", "cell": {"a": 6.114, "b": 8.709, "c": 4.887, "beta": 97.4}, "sites": [["Mn", "4g", 0, 0.3104, 0], ["Ge", "4i", 0.2592, 0, 0.3967], ["O", "2c", 0, 0, 0.5], ["O", "4i", 0.423, 0, 0.7321], ["O", "8j", 0.2484, 0.1774, 0.209]]}}, "values": {"formation_energy_eV_per_atom": -1.877, "energy_above_hull_meV_per_atom": 85, "band_gap_eV": 0.51, "gap_is_direct": false, "least_direct_gap_eV": 0.65, "density_g_per_cm3": 4.73, "volume_Å3_per_atom": 11.71, "magnetic_order": "antiferromagnetic", "kind_of_order_is_decided_in_this_method": false, "net_moment_μB_per_formula_unit": 0.0, "dimensions_of_bonding": 3, "is_polar": false, "nearest_neighbours_Å": {"Ge–O": 1.72, "Mn–O": 1.93}, "neighbours": {"Mn": "6 O (2 at 1.93, 2 at 2.08 and 2 at 2.13 Å)", "Ge": "5 O (4 at 1.72 to 1.80 and 1 at 2.09 Å)", "O1": "2 Ge at 1.72 Å (180° apart)", "O2": "2 Ge at 1.80 and 2.09 Å and 2 Mn at 2.13 Å", "O3": "1 Ge at 1.78 Å and 2 Mn at 1.93 and 2.08 Å"}, "shortest_distances_of_other_pairs_Å": {"Ge–Ge": 2.96, "Mn–Ge": 3.05, "Mn–Mn": 3.22}, "lowest_mixture_of_other_formulas": [{"formula": "GeO2", "space_group": "P4_2/mnm", "share_of_atoms": 0.545, "formation_energy_eV_per_atom": -1.917, "structure_is_from": "the Materials Project"}, {"formula": "Mn2O3", "space_group": "Pbca", "share_of_atoms": 0.455, "formation_energy_eV_per_atom": -2.018, "structure_is_from": "the Materials Project"}], "energy_above_that_mixture_meV_per_atom": 85}, "notes_on_the_results": {"notes": ["In a separate calculation of its elastic constants at 0 K, a strain lowered the structure's energy, so it came out mechanically unstable. These values are for it undistorted.", "Through its 6 O, Mn shares edges with 3 Mn and 2 Ge, and corners with 4 Ge. Through its 5 O, Ge shares edges with 2 Mn and 1 Ge, and corners with 4 Mn and 1 Ge (Ge–O–Ge 180°).", "The magnetic order is undecided, since the lowest states are too close to rank with confidence.", "The gap depends on the order: in r²SCAN+U and on the same k-points, another state, with a net moment of 8.0 μB per formula unit, has a gap that is 0.12 eV narrower.", "Occupations of the d shells' natural orbitals, out of 1 for each spin, with U = 1.7 eV on Mn: Mn, majority 1.00 × 2, 0.99, 0.98, 0.49 and minority 0.22, 0.13, 0.07 × 2, 0.04.", "The electrons with a U may settle in several states, and this is the lowest that a search found in this cell."]}, "run_times": {"relaxation_and_ground_state": ["The learned potential PET-OMat, first guess at the structure, which DFT may not use (11 atoms): 10 s on 4 vCPUs (AMD EPYC).", "r²SCAN+U single point, 11 runs (spin-polarised): from 8 s (22 atoms, 18 k-points, light settings) to 15 s (11 atoms, 80 k-points) on 4 vCPUs (AMD EPYC), summing to 2.0 min.", "r²SCAN+U single point, 11 runs (spin-polarised): from 7 s (22 atoms, 48 k-points, light settings) to 19 s (22 atoms, 144 k-points) on 16 vCPUs (AMD EPYC), summing to 2.0 min.", "r²SCAN+U search for the lowest filling of the orbitals, 2 runs (spin-polarised, light settings): 7 s (11 atoms, 3×3×3 k-mesh) and 12 s (22 atoms, 12 k-points) on 4 vCPUs (AMD EPYC).", "r²SCAN+U relaxation (11 atoms, 150 k-points, spin-polarised, 7 steps): 19 s on 16 vCPUs (AMD EPYC).", "r²SCAN+U single point with band energies, 2 runs (22 atoms, 144 k-points, spin-polarised): 23 s (bands at 10 k-points) and 37 s (bands at 145 k-points) on 16 vCPUs (AMD EPYC).", "Together these used 63 vCPU-minutes."]}}